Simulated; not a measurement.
{"formula": "Gd2W4O15", "space_group": "P2_1/c", "property": "Mössbauer parameters", "of": {"nucleus": "155Gd"}, "method": {"name": "r²SCAN", "program": "dft", "known_error": "In our tests its isomer shifts missed 17 measured ones by 0.02 mm/s on average, of a range of 0.7."}, "notes": ["The parameters are for atoms at rest. Velocities are for the γ ray of 86.5 keV. The coupling is eQVzz, for the ground level's tabulated quadrupole moment Q of +1270 mb (Stone, IAEA, INDC(NDS)-0833, 2021).", "The isomer shift is against a source in SmPd₃, from the density at the nucleus by a straight line that is fitted to the measured shifts of 17 sites. Thirteen of those sites are in closely related silicides, and none is in an oxide. In our tests on three metals, Vzz was 0.4 to 1.6 times the measured one.", "Spin–orbit coupling is left out, which can move the gradients at and beside Gd and W. In our tests it moved some heavy elements' by next to nothing, and Bi's in Bi₂Se₃ by over half.", "The gradients are those of the magnetic state, whose order, uneven filling of the orbitals or slight distortion can give a site a gradient or an asymmetry that the structure's symmetry forbids.", "The remaining notes are on the crystal's structure and ground state.", "In a wide-gap oxide of Ti, V, Nb, Ta, Mo or W, the gap in r²SCAN is typically 0 to 15% below the measured edge of absorption, by our tests.", "r²SCAN can choose the wrong magnetic order, or give one to a crystal that really has none."], "caution": "The crystal's structure or ground state is in some doubt; see the notes after the results.", "structure": {"cell": {"a": 6.79, "b": 9.753, "c": 10.765, "beta": 105.64}, "sites": [["Gd", "4e", 0.2893, 0.0239, 0.7234], ["W", "4e", 0.1137, 0.0971, 0.1534], ["W", "4e", 0.4172, 0.7456, 0.9887], ["O", "2a", 0, 0, 0], ["O", "4e", 0.0567, 0.03, 0.2919], ["O", "4e", 0.1104, 0.2227, 0.6469], ["O", "4e", 0.2463, 0.6336, 0.3862], ["O", "4e", 0.2833, 0.6546, 0.0824], ["O", "4e", 0.3749, 0.0584, 0.1783], ["O", "4e", 0.3789, 0.1664, 0.9031], ["O", "4e", 0.4837, 0.1296, 0.6049]], "relaxed_in": "r²SCAN", "starting_structure": "a calculated one from the Materials Project"}, "values": {"sites": {"Gd": {"isomer_shift_mm_per_s": 0.57, "quadrupole_coupling_mm_per_s": 3.49, "Vzz_1e21_V_per_m2": 7.93, "asymmetry": 0.4, "Vzz_axis": "at 57° to its shortest bond (to O)"}}}, "ground_state": {"method": "r²SCAN", "program": "dft", "energy_above_hull_meV_per_atom": 24, "magnetic_order": "antiferromagnetic", "kind_of_order_is_decided_in_this_method": false}, "notes_on_the_results": {"notes": ["No hyperfine field is given, since in our tests at Eu and Gd its contact part was 3 to 8 times the whole measured field.", "The remaining notes are on the crystal's structure and ground state.", "The magnetic order is undecided, since the lowest states are too close to rank with confidence."]}, "run_times": {"this_property": ["r²SCAN single point with electric field gradients (42 atoms, 60 k-points, spin-polarised): 2.7 min on 16 vCPUs (AMD EPYC)."]}}